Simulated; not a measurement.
{"step": "TaH3Cp2* → TaH3(Cp)* + (Cp)*", "abbreviations": {"Cp": "cyclopentadienyl, C5H5"}, "face": "TaSi₂(10-12)", "about": "Part of a network of reactions for the thermal atomic layer deposition of TaSi2 on itself. The slab was cut from the crystal at rev-vdW-DF2's lattice (a = 4.800, c = 6.586 Å), and is 7.6 Å thick, with its lowest 52% of atoms held and Si outermost. In rev-vdW-DF2 it had the lowest surface energy of 24 endings of 6 low-index faces that aren't polar, each in its smallest cell, at chemical potentials midway between those of the film's equilibria with its two neighbouring solids. In rev-vdW-DF2's tests of this slab with Cl, CO and an adatom, a finer k-mesh than the energies' moved an energy of adsorption by up to 0.009 eV (0.6%), a wider cell (where the site was the same) by 0.01 eV (0.7%), and more held layers by 0.06 eV (3.8%), where the percentages are of those energies' mean size.", "method": "Plane-wave PAW DFT in our DFT code. rev-vdW-DF2 made the structures and vibrations, from starts that learned potentials proposed, and r²SCAN+rVV10, optB88-vdW and RPBE are single points on those structures. optB88-vdW is close kin to rev-vdW-DF2, so their agreement shows little, and RPBE has no dispersion, so it binds large fragments too weakly. A star marks what is adsorbed. Each fragment is alone in its cell on a clean face, where a film that grows is crowded and rough. Energies are electronic, with no zero-point energy unless they say so. The slab is Ta36Si80, with its lowest 60 atoms held, in a cell of 2.04 nm² by 27.5 Å, with a dipole correction. Its k-mesh is 2×2 shifted for structures and 2×2 shifted for energies, which are extrapolated from a Gaussian smearing of 0.2 eV. Each energy had a search for lower electronic states. rev-vdW-DF2's also tested for a magnet, and the other methods have spin only where it found one. Wavenumbers are with the slab held still, so by the reduced mass the stretch of a bond to one of its atoms is too low, by up to about half where that atom is much the lighter. Reactants and products are each at their lowest found, and apart, from runs that aren't among those timed here. For a metal complex that any cycle doses, a whole silane, H2, O2, O3 and N2O, that is only among the forms in which it lands from the gas. Free molecules and solids were relaxed in rev-vdW-DF2 too, in cells and meshes of their own, and each method has one cutoff for them and the slab. Atoms count as bonded within 1.22 times the sum of their covalent radii plus 0.1 Å, and hollows of different stacking aren't told apart.", "search": "The learned potential PET-MAD began 32 scans, and refined the lowest, which it also tried at 24 other places. Another learned potential climbed from 32 copies of the lowest tops. DFT tried 4 of the lowest paths, and a lower one may exist. Moves between sites and conformers are taken to be faster than the step. One calculator jumped between all these structures, which is the likely cause of any warning on its trajectory's energy.", "known_errors": ["Against 15 barriers of small molecules on Ru, Rh, Ir and NiAl, derived from measurements (three are those of functionals that match molecular beams, one of them RPBE), the mean absolute error was 0.41 eV (46% of the mean size) in rev-vdW-DF2, 0.50 (55%) in r²SCAN+rVV10, 0.35 (39%) in optB88-vdW and 0.16 (18%) in RPBE. On average rev-vdW-DF2 put the 7 from the gas 0.56 eV (77%) too low, the 5 splittings on the surface 0.29 eV (31%) too low and the 3 recombinations 0.28 eV (22%) too high. In rev-vdW-DF2, 29 differences between them of over 0.2 eV (0.87 on average) were 58% off, and 86% had the right sign. So rev-vdW-DF2 missed our pass mark (0.2 eV and 25%, with differences under 50% off and 85% right in sign). RPBE met it. Trends between faces are barely tested. No measured case had a halogen, a precursor or a large ligand, or was on Mo or a silicide.", "In all 26 whole reactions that were checked against tabulated enthalpies (of metal halides, carbonyls and RuO₄), all four methods put the way from the gaseous precursor to the film too far uphill, by a mean 1.6 to 1.9 eV a molecule (47% to 57% of the mean size). Their spread doesn't show this error, and how it's shared among the steps is unknown.", "A random 162 steps were searched again on PET-MAD alone, about three times as hard and from another seed. In rev-vdW-DF2 its top was over 0.1 eV lower (about 14% of a typical barrier) in 24, and that much higher in 11. Only 10 of the lower ones were converged saddles that lead to the products, and those were at most 0.5 eV lower.", "As a test of the program alone, VASP made r²SCAN+rVV10 single points on the same structures for 1099 steps of smaller fragments without spin. Its barriers differed from our DFT code's by a mean 0.004 eV (0.6% of their mean size), and by at most 0.03."], "outcome": "The top is a saddle that was converged on DFT's forces, with a negative curvature along its mode. DFT relaxations from its two sides gave the structures before and after it. Those could stop at 0.05 eV/Å, so either may be a shelf and no true minimum. It's the highest point of a path of several stages, not all of which DFT followed. An earlier saddle, 0.10 eV lower in rev-vdW-DF2, changes how the reactants are bound, and this top is from a further search that began beyond it.", "top_above_the_reactants_eV": {"rev-vdW-DF2": 0.88, "r²SCAN+rVV10": 0.94, "optB88-vdW": 0.89, "RPBE": 0.96, "range": "0.08 eV, 9% of their mean size (0.06 eV without RPBE)"}, "top_above_the_free_molecule_eV": {"rev-vdW-DF2": -0.5, "r²SCAN+rVV10": -0.6, "optB88-vdW": -0.53, "RPBE": 0.94, "range": "1.54 eV, 240% of their mean size (0.10 eV without RPBE)", "signs": "differ, but only by RPBE's"}, "reaction_energy_eV": {"rev-vdW-DF2": -1.11, "r²SCAN+rVV10": -1.23, "optB88-vdW": -0.94, "RPBE": -0.68, "range": "0.55 eV, 56% of their mean size (0.29 eV without RPBE)", "signs": "agree"}, "rates": {"about": "By transition-state theory, at kT/h over the highest in free energy of the top and the two sides, with no tunnelling, diffusion or count of equivalent paths. Where two fragments meet, a constant is per site, and is to be multiplied by both coverages. The adsorbate's atoms vibrate harmonically on a rigid slab, with imaginary modes and those under 50 cm⁻¹ raised to that, which understates the entropy of what is loosely bound.", "°C": [200, 300, 400], "forward": {"rev-vdW-DF2_zero_point_change_to_the_top_eV": -0.06, "rev-vdW-DF2_prefactor_over_the_top_at_300_°C_per_s": "7.5e+12", "log10_rate_constant_per_s": {"rev-vdW-DF2": [4.0, 5.6, 6.7], "r²SCAN+rVV10": [3.5, 5.2, 6.3], "optB88-vdW": [4.0, 5.6, 6.7], "RPBE": [3.2, 4.9, 6.1], "range": [0.8, 0.7, 0.6], "range_without_RPBE": [0.5, 0.4, 0.4]}}, "backward": {"rev-vdW-DF2_zero_point_change_to_the_top_eV": 0.03, "rev-vdW-DF2_prefactor_over_the_top_at_300_°C_per_s": "7.5e+12", "log10_rate_constant_per_s": {"rev-vdW-DF2": [-8.7, -4.9, -2.2], "r²SCAN+rVV10": [-10.5, -6.4, -3.5], "optB88-vdW": [-6.9, -3.4, -1.0], "RPBE": [-4.9, -1.8, 0.4], "range": [5.6, 4.6, 3.9], "range_without_RPBE": [3.6, 3.0, 2.5]}}, "from_the_gas": {"about": "Of an ideal gas that is trapped at every collision, and then either leaves or takes this step, on 15 sites a nm².", "collisions_per_site_and_s_at_10_Pa": [4600.0, 4100.0, 3800.0], "log10_chance_per_collision": {"rev-vdW-DF2": [-0.1, -0.5, -1.0], "r²SCAN+rVV10": [0.0, -0.1, -0.4], "optB88-vdW": [-0.1, -0.3, -0.8], "RPBE": [-14.8, -12.9, -11.6], "range": [14.8, 12.8, 11.2], "range_without_RPBE": [0.1, 0.4, 0.6]}}}, "in_rev-vdW-DF2": {"apart": {"TaH3Cp2*": "H to 1 Si; H to 1 Ta", "TaH3(Cp)*": "Ta to 3 Si and 3 Ta; H to 1 Ta; H to 2 Ta; H to 1 Si and 1 Ta", "(Cp)*": "C to 1 Ta (×2); C to 1 Si"}, "along_the_path": {"before": {"eV_against_the_top_on_the_structures_mesh": -0.1, "parting_Ta1–C6_Å": 2.59, "bonded": "Ta to 1 Si and 2 Ta; C to 1 Si; H to 1 Ta (×2)"}, "top": {"eV_against_the_top_on_the_structures_mesh": 0.0, "parting_Ta1–C6_Å": 2.83, "bonded": "Ta to 1 Si and 2 Ta; C to 1 Si; H to 1 Ta (×2); H to 1 Si"}, "after": {"eV_against_the_top_on_the_structures_mesh": -0.71, "parting_Ta1–C6_Å": 3.93, "bonded": "Ta to 2 Si and 2 Ta; C to 1 Si; C to 1 Ta; H to 1 Ta (×2); H to 1 Si"}}, "at_the_top": {"bonds_to_the_slab_Å": {"Ta1–Si(s)": [2.54], "Ta1–Ta(s)": [3.15, 3.22], "C6–Si(s)": [2.01], "H22–Ta(s)": [1.95], "H23–Ta(s)": [1.85], "H24–Si(s)": [1.88]}, "own_bonds_Å": {"C2–C4": 1.38, "C4–C6": 1.49, "Ta1–H7": 2.15, "C6–C8": 1.47, "C2–C10": 1.44, "C8–C10": 1.37, "Ta1–C12": 2.4, "Ta1–C14": 2.38, "C12–C14": 1.42, "Ta1–C16": 2.37, "C14–C16": 1.43, "Ta1–C18": 2.41, "C16–C18": 1.43, "Ta1–C20": 2.4, "C12–C20": 1.43, "C18–C20": 1.42, "Ta1–H22": 1.81, "Ta1–H23": 1.88, "Ta1–H24": 1.78}, "bader_charge_e": -0.7, "bader_charges_e": {"Ta1": 1.61, "C2": -0.04, "C4": -0.11, "C6": -0.54, "C8": -0.05, "C10": -0.03, "C12": -0.15, "C14": -0.13, "C16": -0.16, "C18": -0.12, "C20": -0.15}, "work_function_eV": {"clean": 4.95, "with_it": 4.1}, "d_band_centre_of_the_bonded_atoms_when_clean_eV": 0.62, "largest_move_of_a_slab_atom_Å": 0.2, "wavenumbers_cm-1": "40i 42 56 61 72 90 97 115 118 152 212 259 309 323 330 410 488 557 587 602 629 644 693 704 778 798 807 809 811 823 828 828 844 879 903 909 911 942 994 999 1026 1038 1047 1051 1084 1101 1107 1138 1214 1226 1245 1276 1342 1357 1378 1388 1409 1416 1511 1681 1695 1716 2522 3105 3116 3126 3131 3132 3139 3143 3153 3167", "structure_Å": "Ta1 0.00 0.00 1.79; C2 -1.49 -3.20 3.89; H3 -1.03 -3.79 4.67; C4 -0.84 -2.70 2.78; H5 0.18 -2.94 2.51; C6 -1.87 -2.11 1.88; H7 -1.82 -1.08 1.42; C8 -3.14 -2.24 2.62; H9 -4.08 -1.84 2.26; C10 -2.90 -2.90 3.79; H11 -3.65 -3.19 4.53; C12 0.00 0.11 4.18; H13 0.14 -0.79 4.77; C14 1.02 0.97 3.70; H15 2.08 0.88 3.89; C16 0.39 2.03 2.95; H17 0.90 2.86 2.47; C18 -1.02 1.82 3.00; H19 -1.77 2.44 2.53; C20 -1.26 0.63 3.74; H21 -2.23 0.17 3.92; H22 -1.14 0.98 0.79; H23 0.55 -1.65 1.07; H24 1.78 -0.03 1.73; Ta(s) -0.76 1.18 -1.12; Ta(s) 0.64 -1.71 -0.78; Si(s) 1.67 0.75 0.03; Si(s) -1.76 -2.94 0.04"}}, "notes": ["TaH3Cp2* is taken as it lands from the gas, with no full bond from its Ta to the slab. A form with one may be much lower, and may be the one in which it lands on another face.", "Whatever has over nine atoms other than H is in a wider cell than the rest. Each energy is taken against its own cell's clean slab."], "doubts": ["Some of these results are doubtful; see the notes after them."], "notes_on_the_results": {"doubts": ["TaH3(Cp)* moves an atom of the slab by 1.56 Å, so it doesn't simply lie on the face as that was cut.", "On PET-MAD the molecule broke as it landed in 32 of 112 tries, so it probably also has a faster way to split than this one."]}, "run_times": ["a search for a fragment's poses with the learned potential PET-MAD (140 atoms): 1,735 s on 16 vCPUs (AMD EPYC).", "a search for a step's saddles with the learned potential PET-MAD, 2 runs (140 atoms): 2,829 to 6,365 s each on 16 vCPUs (AMD EPYC, Intel Xeon).", "rev-vdW-DF2 search for a saddle and its ends in our DFT code, with the learned potential PET-MAD choosing the steps, 4 runs (140 atoms): 1,543 to 6,494 s each on 16 vCPUs (AMD EPYC, Intel Xeon).", "rev-vdW-DF2 relaxation of a slab in our DFT code (116 atoms): 125 s on 16 vCPUs (AMD EPYC).", "rev-vdW-DF2 single point on a slab in our DFT code, with a search for lower electronic states, 3 runs (116 to 140 atoms): 71 to 527 s each on 16 vCPUs (AMD EPYC).", "r²SCAN+rVV10 single point on a slab in our DFT code, with a search for lower electronic states, 2 runs (116 to 140 atoms): 283 to 347 s each on 16 vCPUs (AMD EPYC).", "optB88-vdW single point on a slab in our DFT code, with a search for lower electronic states, 2 runs (116 to 140 atoms): 76 to 118 s each on 16 vCPUs (Intel Xeon).", "RPBE single point on a slab in our DFT code, with a search for lower electronic states, 2 runs (116 to 140 atoms): 62 to 64 s each on 16 vCPUs (AMD EPYC).", "searches for saddles and their ends with a learned potential, and not DFT (140 atoms): 30 s on one shared H100.", "rev-vdW-DF2 force constants of an adsorbate by finite differences in our DFT code, 4 runs (140 atoms): 1,323 to 1,944 s each on 16 vCPUs (AMD EPYC)."]}